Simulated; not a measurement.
{"property": "adsorption energy", "adsorbate": "XeF2", "adsorbate_name": "xenon difluoride", "adsorbate_formula": "F2Xe", "surface": "bare monoclinic ZrO₂(-111)", "series": ["Adsorption of fluorinating gases on bare monoclinic ZrO₂(-111), changing the gas", "Adsorption of XeF2 on bare oxides, changing the oxide", "Adsorption of XeF2 on monoclinic ZrO₂(-111), changing how the surface is ended"], "definition": "The energy of the slab with one adsorbate, less those of the relaxed clean slab and the free adsorbate, so that a negative one means binding. It has no zero-point, thermal or spin–orbit term.", "method": "Plane-wave PAW DFT, with a dipole correction and Gaussian smearing of 0.01 eV, extrapolated to none. r²SCAN+rVV10 relaxed the slabs at a cutoff of 570 eV with the Γ point. rev-vdW-DF2, RPBE-D3, HSE06-D3 and ωB97M-V are self-consistent single points on those structures, at 510 eV (570 for ωB97M-V). D3 is the dftd3 library's, with zero damping for RPBE and Becke–Johnson damping for HSE06. The free adsorbate is in a box, at Γ. The DFT code's cutoffs are the middle of a smooth edge, and its single points have its search for lower electronic states. The slab's runs have no spin, and that with the adsorbate was tested for a magnetic state.", "slab": "The slab was cut from the bulk crystal, with 3 trilayers, of which the lowest is held. Its back is bare and relaxed. Its cell has 72 O and 36 Zr, and one adsorbate on one side, which is 0.75 per nm².", "search": "The learned potential PET-MAD with D3 proposed poses from 80 starts and 24 further moves, and a second search proposed other sites for a product. DFT took a few steps in 11 trials, and went on to relax 5. The search was for the whole molecule, and didn't look for its reactions, whose products may lie much lower. Starts were put in contact, so a barrier may lie between the gas and a structure here.", "known_errors": "Against 25 measured energies of small molecules on bare MgO, TiO₂ and ZnO, r²SCAN+rVV10 passed our check. It missed them by 0.12 eV on average (20% of their mean), always binding too strongly, and changes between like cases by 0.08 eV (23%). The other methods' errors in the energies were 9% in rev-vdW-DF2, 17% in RPBE-D3, 24% in HSE06-D3 and 19% in ωB97M-V. None of those adsorbates had F or Xe, so this case counts as unchecked. In 76 adsorptions of molecules on silicon and, less often, its oxide and nitride, mostly weak ones, the mean differences from our values corrected to CCSD(T) were 8% (0.05 eV) for r²SCAN+rVV10, 10% for rev-vdW-DF2, 12% for ωB97M-V, 15% for RPBE-D3 and 17% for HSE06-D3. In 70 random cases, two searches that were at least as thorough as this one differed by over 0.05 eV in five (by up to 1.2 eV, or about 50%), and in a sixth only one of them found a minimum with the molecule whole. So a lower structure is missed in a few per cent or more. In 25 cases, 1.3 to 2 times the area moved the energy by 0.02 eV on average (1%), and 0.19 at most. In 27 cases on nine crystalline faces, a slab half as thick again moved it by 0.01 eV on average (1%) and 0.08 at most, but on rutile TiO₂(110) the thickness moved it by up to 0.3 eV (12%).", "adsorption_energy_eV": {"r²SCAN+rVV10": -0.9, "rev-vdW-DF2": -0.74, "RPBE-D3": -0.59, "HSE06-D3": -0.88, "ωB97M-V": -0.96}, "agreement": "The 5 functionals agree on the sign. They span 0.37 eV, or 41% of r²SCAN+rVV10's value.", "lower_product_from_another_start": {"about": "So in r²SCAN+rVV10 the whole adsorbate is at best metastable. The barrier to this wasn't calculated and may be high, and other products may lie lower.", "binding": "It is split into Xe (bonded to the surface's Zr) and 2 × F (bonded to the surface's Zr). Within the adsorbate 2 Xe–F bonds opened. Within the slab 2 Zr–O bonds opened and 1 O–O bond formed.", "energy_from_the_same_zero_eV": {"r²SCAN+rVV10": -2.93, "rev-vdW-DF2": -2.46, "RPBE-D3": -2.28, "HSE06-D3": -2.95, "ωB97M-V": -3.18}}, "log10_of_the_desorption_rate_per_s": {"about": "Only an estimate, which takes the binding energy for the barrier. Its prefactor of 1e16 per second is assumed, and could be off by two or three powers of ten. Each 0.1 eV of error in the energy is about another, and r²SCAN+rVV10 mostly binds too strongly, so the true rate is probably higher, and may lie outside the range. A reaction may come first.", "150 °C": {"r²SCAN+rVV10": 5, "range_over_the_functionals": [5, 9]}, "300 °C": {"r²SCAN+rVV10": 8, "range_over_the_functionals": [8, 11]}}, "in_r²SCAN+rVV10": {"geometry": {"about": "A bond here is a distance within 0.4 Å of the sum of two covalent radii, or 0.3 Å with H.", "binding": "1 of its F is bonded to 1 Zr of the surface.", "bonds_to_the_surface": {"adsorbate F (which had bonds to 1 Xe) to surface Zr (which had bonds to 6 O)": {"ang": [2.29], "bond_index_ICOBI": [0.24]}}, "height_of_its_lowest_F_over_the_outermost_O_ang": 1.21, "its_most_changed_bonds_free_and_adsorbed_ang": {"Xe–F": [[1.993, 2.092], [1.993, 1.96]]}, "largest_move_in_the_slab_but_for_H_ang": {"O": 0.09}, "shortest_distance_to_its_periodic_images_ang": 8.61}, "parts_of_the_energy_eV": {"straining_the_slab": 0.1, "straining_the_adsorbate": 0.09, "joining_the_two_in_those_shapes": -1.09}, "rVV10's_term_within_the_whole_eV": -0.25, "bader_charges_e": {"net_on_the_adsorbate's_atoms": 0.0, "at_its_closest_bonds_before_and_after": {"adsorbate F (which had bonds to 1 Xe)": [-0.6, -0.66], "surface Zr (which had bonds to 6 O)": [2.65, 2.69]}}, "dipole_of_the_free_adsorbate_debye": 0.0, "shift_of_the_vacuum_level_on_adsorption_eV": -0.3, "vibrations": {"about": "Harmonic and unscaled. The slab is fixed but for atoms bonded to the adsorbate (unless 6.5 or more times as heavy as their partner), so some modes are partly the slab's. The zero-point change is with all of it fixed. The adsorbed list has only modes with over 12% of their kinetic energy on the adsorbate. Modes against the surface are rough, and those under 100 cm⁻¹ aren't listed.", "free_per_cm": [549, 508, 209, 208], "adsorbed_per_cm": [551, 422, 305, 239, 230, 215, 138, 106], "change_of_zero_point_energy_on_adsorption_eV": 0.02}, "structure": {"about": "In Å, from the slab's nearest atom, with z along the outward normal.", "cell_ang": [[11.97, 0.0, 0.0], [-4.981, 11.115, 0.0], [0.0, 0.0, 30.0]], "adsorbate": ["Xe -1.77 0.26 3.21", "F -3.47 0.45 4.16", "F 0.10 0.09 2.29"], "nearest_atoms_of_the_slab": ["Zr 0.00 0.00 0.00", "O -1.24 -1.59 0.63", "O -0.65 2.15 0.57", "O 1.23 -1.76 0.14", "O 2.02 0.58 -0.07", "O -4.16 -0.62 1.09", "O -2.04 0.47 -0.83", "O 2.13 3.08 1.08", "Zr -0.06 -3.46 0.18", "Zr -3.09 -1.46 -0.37"]}}, "orbital_levels_from_the_vacuum_eV": {"about": "A thin slab's edges differ from a thick crystal's, and may be those of either face. An empty level within 1.2 eV of the vacuum is left out.", "r²SCAN+rVV10": {"clean_slab_over_the_whole_zone": {"highest_filled": -6.85, "lowest_empty": -2.74}, "free_adsorbate": {"highest_filled": -8.55, "lowest_empty": -3.85}, "with_the_adsorbate_on_the_mesh": {"highest_filled": -6.58, "lowest_empty": -4.62, "shares_of_those_on_the_adsorbate": [0.0, 0.96]}}, "HSE06": {"clean_slab_over_the_whole_zone": {"highest_filled": -7.54, "lowest_empty": -2.34}, "free_adsorbate": {"highest_filled": -9.5, "lowest_empty": -3.48}, "with_the_adsorbate_on_the_mesh": {"highest_filled": -7.25, "lowest_empty": -4.2, "shares_of_those_on_the_adsorbate": [0.0, 0.96]}}}, "runs_below": "They are those on the slab with its adsorbate, and any that ran out of memory. The references' had like inputs, and are left out with their warnings. The first steps were stopped after six on purpose, which the DFT code can call a failure.", "run_times": ["search for poses with the learned potential PET-MAD-S 1.6.0 and D3 (111 atoms): 585 s on 16 vCPUs (Intel Xeon).", "r²SCAN+rVV10 first steps from several poses in the DFT code, 3 runs (111 atoms): 338 to 477 s each on 8 vCPUs (AMD EPYC).", "r²SCAN+rVV10 relaxation, 5 runs (111 atoms): 45 to 174 s each on 8 vCPUs (AMD EPYC).", "relaxations with a learned potential, and not DFT (111 atoms): 10 s on one shared H100.", "r²SCAN+rVV10 forces at displaced structures, for vibrations, in the DFT code (111 atoms): 1,077 s on 8 vCPUs (Intel Xeon).", "r²SCAN+rVV10 single point, 3 runs (111 atoms): 304 to 391 s each on 8 vCPUs (AMD EPYC).", "rev-vdW-DF2 and RPBE single points, 2 runs (111 atoms): 71 to 78 s each on 8 vCPUs (AMD EPYC).", "HSE06 single point, 2 runs (111 atoms): 14 to 19 s each on one H200.", "ωB97M-V single point, 2 runs (111 atoms): 38 to 41 s each on one H200."]}